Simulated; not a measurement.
{"formula": "DyFeTeO6", "space_group": "P-31c", "property": "magnetic ground state among collinear orders", "method": {"name": "r²SCAN+U (U = 2.5 eV on Fe)", "program": "our DFT code", "known_error": "On oxides and halides with a U in our tests, it told rightly whether a magnet has a net moment or is an antiferromagnet in 158 of 184, missed measured ordered moments by 0.3 μB on average, and gave an order to 10 of 11 that really have none. Its competing phases and elements may have used any of our builds. Put on one zero, their energies agreed within 0.13 meV per atom in nine of ten, but about one magnetic run in fifty ended in another state."}, "notes": ["The moments are spins alone, and a site's is that within a sphere whose radius is about 0.4 of its atom's shortest bond.", "The values with spin–orbit coupling rest on a further run, with no atom moved and the spins started along c. All the others leave it out. That run, and the one without it on the same k-points, are VASP's in r²SCAN+U, since our DFT code can't add it with our PAW files that hold 4f electrons in the core. VASP's hold them there too.", "Dy is calculated as trivalent, with its 4f electrons held in the core, so their moment and levels are left out. Its PAW file is pslibrary's, regenerated with an added f projector that was set by agreement with VASP.", "In our tests on oxides, the gap in r²SCAN with a U missed measured ones by 0.5 eV on average, and was about as often too wide as too narrow.", "The ground state's values with spin–orbit coupling are our DFT code's without it, plus the changes that VASP finds in r²SCAN+U, since our DFT code can't add it with our PAW files that hold 4f electrons in the core.", "The nearest spins form triangles, whose three spins can't all be opposed. So a non-collinear order, which this search leaves out, may be lower."], "caution": "Some of these results are doubtful; see the notes after them.", "values": {"magnetic_order_without_4f_moments": "antiferromagnetic", "kind_of_order_is_decided_in_this_method": true, "net_moment_without_4f_moments_μB_per_formula_unit": 0.0, "site_moments_without_4f_moments_μB": {"Fe": [4.02, -4.02], "O": [0.09, -0.09]}, "with_spin_orbit": {"sizes_of_spin_moments_without_4f_moments_μB": {"Fe": 4.06}}, "without_it_on_the_same_k_points": {"sizes_of_spin_moments_without_4f_moments_μB": {"Fe": 4.06}}, "list_of_orders": [{"order": "the ground state's order (spins opposed in 2/3 of the Fe–Fe pairs at 5.16 Å and 1/3 at 5.69 Å)", "energy_meV_per_magnetic_atom": -1.6}, {"order": "spins opposed in 2/3 of the Fe–Fe pairs at 5.16 Å and half at 5.69 Å", "energy_meV_per_magnetic_atom": -1.0}, {"order": "spins opposed in none of the Fe–Fe pairs at 5.16 Å and all at 5.69 Å", "energy_meV_per_magnetic_atom": -1.0}, {"order": "spins opposed in none of the Fe–Fe pairs at 5.16 Å and half at 5.69 Å", "energy_meV_per_magnetic_atom": -0.5}, {"order": "parallel spins", "energy_meV_per_magnetic_atom": 0}]}, "structure": {"cell": {"a": 5.163, "c": 9.695}, "sites": [["Dy", "2b", 0, 0, 0], ["Fe", "2c", "1/3", "2/3", 0.25], ["Te", "2d", "2/3", "1/3", 0.25], ["O", "12i", 0.0147, 0.3677, 0.6391]], "relaxed_in": "r²SCAN+U (U = 2.5 eV on Fe)", "starting_structure": "a guess, made by putting other elements into another crystal's structure, and relaxing or resizing it with learned potentials"}, "ground_state": {"method": "r²SCAN+U", "program": "our DFT code", "energy_above_hull_meV_per_atom": 2}, "notes_on_the_results": {"notes": ["By their coarse meshes of k-points, the list's energies can be several meV off.", "Spins are opposed in 2/3 of the Fe–Fe pairs at 5.16 Å and in 1/3 at 5.69 Å. The spins form (100) layers 1.5 to 3.0 Å apart, two up and two down.", "This is the lowest state found from seven collinear starts. The list's distances and energies, per Fe, are from rougher runs with fewer k-points, on the structure relaxed from parallel spins. With the full k-points, and relaxed only where that promised a gain, this state lies 1.6 meV per Fe below parallel spins. Relaxing this order promised next to no gain, so its structure is the one to which the parallel start relaxed. The list leaves out further states, from −0.4 up."]}}